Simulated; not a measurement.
{"formula": "W2MoTe2Se4", "space_group": "P3m1", "property": "relaxed structure and formation energy", "method": {"name": "r²SCAN+rVV10", "program": "our DFT code", "known_error": "On layered crystals in our tests, it missed measured formation enthalpies by 0.08 eV per atom and volumes by 1.9% on average. Its competing phases and elements may have used any of our builds. Put on one zero, their energies agreed within 0.13 meV per atom in nine of ten, but about one magnetic run in fifty ended in another state."}, "notes": ["A learned potential took the relaxation's first steps, and DFT finished it. No distortion of lower symmetry was looked for, except any that an order of spins or orbitals brings, so the crystal may be unstable against one.", "The values with spin–orbit coupling rest on a further run, with no atom moved. All the others leave it out. In our tests on six compounds, our DFT code and VASP differed by 0.01 eV per atom on average in the coupling's effect on the formation energy.", "The hull is built from a list of measured and predicted phases of these elements, in the same method. Most of those were relaxed by a learned potential and then loosely by DFT, which in a few left the potential's cell as it was.", "In our tests the cohesive energies of 22 transition metals missed by 0.4 eV per atom on average, and a compound carries its elements' errors in proportion.", "A label such as W1 counts that element's sites, in the structure's order.", "The formation energy is relative to bcc W, bcc Mo, trigonal Te and trigonal Se.", "Its two gaps alone don't show whether spin–orbit coupling has inverted the bands.", "Without spin–orbit coupling, a narrow gap in r²SCAN+rVV10 of a compound of Sb, Te, Hg or Tl can be too wide as well as too narrow.", "With spin–orbit coupling a gap in r²SCAN+rVV10 is usually too narrow, unless the bands are inverted, so it needn't be nearer the real one than the gap without."], "caution": "Some of these results are doubtful; see the notes after them.", "values": {"formation_energy_eV_per_atom": -0.445, "energy_above_hull_meV_per_atom": 66, "cohesive_energy_eV_per_atom": 4.74, "band_gap_eV": 0.52, "gap_is_direct": true, "least_direct_gap_eV": 0.52, "density_g_per_cm3": 8.33, "volume_Å3_per_atom": 22.91, "magnetic_order": "none", "formation_energy_with_spin_orbit_eV_per_atom": -0.426, "band_gap_with_spin_orbit_eV": 0.29, "least_direct_gap_with_spin_orbit_eV": 0.29, "dimensions_of_bonding": 2, "is_polar": true, "nearest_neighbours_Å": {"Mo–Se": 2.54, "W–Se": 2.55, "W–Te": 2.7}, "neighbours": {"W1": "6 Te at 2.70 Å and 6 W at 3.38 Å [WTe₆ trigonal prism]", "W2": "6 Se at 2.55 Å and 6 W at 3.38 Å [WSe₆ trigonal prism]", "Mo": "6 Se at 2.54 Å and 6 Mo at 3.38 Å [MoSe₆ trigonal prism]", "Te1 and Te2": "3 W at 2.70 Å", "Se1 and Se2": "3 W at 2.55 Å", "Se3 and Se4": "3 Mo at 2.54 Å"}, "lowest_mixture_of_other_formulas": [{"formula": "WSe2", "space_group": "P6_3/mmc", "share_of_atoms": 0.667, "formation_energy_eV_per_atom": -0.614, "structure_is_from": "the Materials Project"}, {"formula": "MoTe2", "space_group": "P6_3/mmc", "share_of_atoms": 0.333, "formation_energy_eV_per_atom": -0.306, "structure_is_from": "the Materials Project"}], "energy_above_that_mixture_meV_per_atom": 66}, "structure": {"cell": {"a": 3.376, "c": 20.891}, "sites": [["W", "1a", 0, 0, 0], ["W", "1b", "1/3", "2/3", 0.3297], ["Mo", "1a", 0, 0, 0.6406], ["Te", "1b", "1/3", "2/3", 0.0893], ["Te", "1b", "1/3", "2/3", 0.9107], ["Se", "1a", 0, 0, 0.2512], ["Se", "1a", 0, 0, 0.4081], ["Se", "1b", "1/3", "2/3", 0.5623], ["Se", "1b", "1/3", "2/3", 0.7188]], "relaxed_in": "r²SCAN+rVV10", "before_relaxation": {"source": "a calculated one from the Alexandria database", "space_group": "P3m1", "cell": {"a": 3.397, "c": 22.364}, "sites": [["W", "1a", 0, 0, 0], ["W", "1b", "1/3", "2/3", 0.3283], ["Mo", "1a", 0, 0, 0.6427], ["Te", "1b", "1/3", "2/3", 0.0843], ["Te", "1b", "1/3", "2/3", 0.9158], ["Se", "1a", 0, 0, 0.2543], ["Se", "1a", 0, 0, 0.4023], ["Se", "1b", "1/3", "2/3", 0.569], ["Se", "1b", "1/3", "2/3", 0.7164]]}}, "notes_on_the_results": {"notes": ["With a gap as narrow as this crystal's, r²SCAN+rVV10 can put the wrong valley lowest, as it does in Ge.", "Through its 6 Te, W1 shares edges with 6 W. Through its 6 Se, W2 shares edges with 6 W. Through its 6 Se, Mo shares edges with 6 Mo.", "The strongest bonds, judged by their lengths, form layers, and the shortest contact between those is Se–Se at 3.77 Å.", "Another structure of this formula, one from the Materials Project in space group P-6m2, lies 26 meV per atom below the crystal. That structure has a formation energy of −0.472 eV per atom and 22.9 Å³ per atom, and is listed with 9 atoms in its primitive cell. On its own mesh of k-points, that structure's gap is 0.9 eV in r²SCAN+rVV10 (a full calculation, which looks between those k-points, may find it up to 1 eV narrower, or closed).", "No moments survive from a start with parallel spins.", "The band gap is direct, at H. The conduction bands are as low at K, to within 0.01 eV."]}, "run_times": {"relaxation_and_ground_state": ["The learned potential PET-MAD, first guess at the structure, which DFT may not use (9 atoms): 9 s on 4 vCPUs (AMD EPYC).", "Our DFT code, r²SCAN+rVV10 single point, 3 runs (9 atoms): from 8 s (49 k-points, spin-polarised) to 13 s (288 k-points) on 4 vCPUs (AMD EPYC), summing to 29 s.", "Our DFT code, r²SCAN+rVV10 relaxation, 3 runs (9 atoms): from 10 s (144 k-points, 2 steps) to 15 s (144 k-points, 7 steps) on 16 vCPUs (AMD EPYC), summing to 35 s.", "Our DFT code, r²SCAN+rVV10 single point with band energies (9 atoms, 144 k-points, bands at 102 k-points): 11 s on 16 vCPUs (AMD EPYC).", "Our DFT code, r²SCAN+rVV10 single point with band energies (9 atoms, 144 k-points, bands at 20 k-points): 13 s on 4 vCPUs (AMD EPYC).", "Our DFT code, r²SCAN+rVV10+SOC single point with band energies, 2 runs (9 atoms, 144 k-points): 12 s (bands at 11 k-points) and 28 s (with a search for the band edges over many further k-points) on 16 vCPUs (AMD EPYC).", "Together these used 26 vCPU-minutes."]}}